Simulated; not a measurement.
{"formula": "Rb2Fe(SO4)2·6H2O", "space_group": "P2_1/c", "property": "band gap", "method": {"name": "HSE06, without phonons or spin–orbit coupling", "program": "dft", "known_error": "In our tests on 44 magnetic insulators of 3d metals, HSE06 missed the measured gap, mostly an edge of absorption, by 0.7 eV on average, and was usually too wide."}, "notes": ["The least direct gap is taken within one spin.", "Excitations within a partly filled d shell can absorb light far below this gap.", "Coordinates of k are in the reciprocal axes of the conventional cell.", "The remaining notes are on the crystal's structure and ground state.", "r²SCAN+U can choose the wrong magnetic order, or give one to a crystal that really has none."], "caution": "The crystal's structure or ground state is in some doubt; see the notes after the results.", "values": {"band_gap_eV": 4.29, "gap_type": "between opposite spins", "valence_top_at": "zone-boundary point k = (0, 0.5, 0.5)", "conduction_bottom_at": "Γ", "least_direct_gap_eV": 4.3, "least_direct_gap_at": "Γ", "sizes_of_the_largest_moments_within_atomic_spheres_μB": {"Fe": 3.49}}, "structure": {"cell": {"a": 6.275, "b": 12.416, "c": 9.17, "beta": 105.29}, "sites": [["Rb", "4e", 0.3457, 0.1506, 0.6299], ["Fe", "2a", 0, 0, 0], ["H", "4e", 0.0133, 0.6891, 0.6529], ["H", "4e", 0.0785, 0.5996, 0.7779], ["H", "4e", 0.0954, 0.1283, 0.2484], ["H", "4e", 0.3235, 0.0971, 0.2165], ["H", "4e", 0.325, 0.645, 0.5274], ["H", "4e", 0.3375, 0.5632, 0.4], ["S", "4e", 0.2711, 0.6377, 0.0971], ["O", "4e", 0.0165, 0.1142, 0.8242], ["O", "4e", 0.0574, 0.6749, 0.1208], ["O", "4e", 0.1702, 0.1182, 0.1684], ["O", "4e", 0.2331, 0.5727, 0.9577], ["O", "4e", 0.2985, 0.569, 0.4968], ["O", "4e", 0.3903, 0.57, 0.2271], ["O", "4e", 0.4118, 0.7322, 0.0878]], "relaxed_in": "r²SCAN+U (U = 2.5 eV on Fe)", "starting_structure": "a calculated one from the Materials Project"}, "ground_state": {"method": "r²SCAN+U", "program": "dft", "energy_above_hull_meV_per_atom": 0, "band_gap_eV": 3.67, "magnetic_order": "ferromagnetic", "kind_of_order_is_decided_in_this_method": false}, "notes_on_the_results": {"notes": ["The valence top is in the minority spin, and the conduction bottom in the other.", "The remaining notes are on the crystal's structure and ground state.", "The magnetic order is undecided, since the lowest states are too close to rank with confidence."]}, "run_times": {"this_property": ["HSE06 single point with band energies (62 atoms, 12 k-points, bands at 8 k-points, spin-polarised): 2.3 min on 32 vCPUs (AMD EPYC)."]}}